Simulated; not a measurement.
{"formula": "BaLa3Ti4O12", "space_group": "P1", "property": "band gap and magnetic moments under pressure", "method": {"name": "r²SCAN+U (U = 1.4 eV on Ti), from cells of slightly less and more volume with the shape and atoms relaxed, at 0 K", "program": "dft", "known_error": "In our tests of r²SCAN on nine mostly stiff crystals without moments, the gap's dE/d ln V was on average 1.0 eV from the measured one and its dE/dP 7 meV per GPa, though a soft crystal's error per GPa can be many times that, and those tests say nothing of a magnet's slopes."}, "notes": ["The remaining notes are on the crystal's structure and ground state.", "r²SCAN+U can choose the wrong magnetic order, or give one to a crystal that really has none.", "A U can give moments to a compound with one d electron that really has none, as it does the metal SrVO₃, and VO₂, whose ions really pair.", "With a U, an order of the d orbitals can distort a crystal far more than it really does."], "caution": "The crystal's structure or ground state is in some doubt; see the notes after the results.", "values": {"gap_slope_with_pressure_meV_per_GPa": -25.6, "gap_slope_with_log_volume_eV": 4.2, "least_direct_gap_slope_with_log_volume_eV": null, "log_moment_slope_with_log_volume": 0.53, "hydrostatic_bulk_modulus_GPa": 164}, "structure": {"cell": {"a": 5.631, "b": 5.663, "c": 7.947, "alpha": 90.21, "beta": 90.17, "gamma": 90.01}, "sites": [["Ba", "1a", 0, 0, 0], ["La", "1a", 0.0532, 0.9889, 0.5001], ["La", "1a", 0.4873, 0.4896, 0.9993], ["La", "1a", 0.5456, 0.4957, 0.4988], ["Ti", "1a", 0.0174, 0.4935, 0.748], ["Ti", "1a", 0.0175, 0.4938, 0.2512], ["Ti", "1a", 0.521, 0.997, 0.2508], ["Ti", "1a", 0.5215, 0.9967, 0.7476], ["O", "1a", 0.0415, 0.5382, 0.0091], ["O", "1a", 0.2394, 0.2303, 0.7644], ["O", "1a", 0.2461, 0.2374, 0.2331], ["O", "1a", 0.2882, 0.7162, 0.2982], ["O", "1a", 0.3056, 0.7227, 0.7077], ["O", "1a", 0.51, 0.9192, 0.0074], ["O", "1a", 0.5246, 0.065, 0.4943], ["O", "1a", 0.7186, 0.2856, 0.7826], ["O", "1a", 0.7327, 0.293, 0.2146], ["O", "1a", 0.8027, 0.7637, 0.2943], ["O", "1a", 0.8066, 0.7702, 0.7082], ["O", "1a", 0.9931, 0.4164, 0.4931]], "relaxed_in": "r²SCAN+U (U = 1.4 eV on Ti)", "starting_structure": "a guess, made by putting other elements into another crystal's structure, and relaxing or resizing it with learned potentials"}, "ground_state": {"method": "r²SCAN+U", "program": "dft", "energy_above_hull_meV_per_atom": 7, "band_gap_eV": 0.78, "magnetic_order": "ferrimagnetic", "kind_of_order_is_decided_in_this_method": false}, "notes_on_the_results": {"notes": ["With 2% less and more volume (steps of 0.02 in ln V), and the shape and atoms relaxed, in the same magnetic order, the pressure changes by +3.45 and −3.13 GPa, which is a bulk modulus of 164 GPa. Each 1% of volume changes a by 0.41%, b by 0.24% and c by 0.35%, and the angles too.", "The r²SCAN+U gap changes by −86 meV when squeezed and by +82 meV when stretched, so dE/d ln V is 4.20 eV and dE/dP is −25.6 meV per GPa.", "The least direct gap is given no slope, since the cell folds the bands of a smaller one.", "The integral of the spin density's size, which is 0.15 μB per atom, changes by −1.09% when squeezed and by +1.04% when stretched, so d ln m/d ln V is 0.53. The net moment doesn't change.", "The remaining notes are on the crystal's structure and ground state.", "The crystal's relaxation began in space group Pm with 20 atoms in the primitive cell, and didn't keep that symmetry.", "Against the structure on which the magnetic orders were first compared, the lowest one's relaxation shifts atoms by up to 0.08 Å."]}, "run_times": {"this_property": ["r²SCAN+U relaxation in a fixed cell, 9 runs (20 atoms, 150 k-points, spin-polarised): from 3.0 min (5 steps) to 4.7 min (7 steps) on 16 vCPUs, summing to 36 min.", "r²SCAN+U single point with band energies, 3 runs (20 atoms, 150 k-points, bands at 84 k-points, spin-polarised): 58 to 75 s each on 16 vCPUs (AMD EPYC), summing to 3.3 min.", "Together these used 10 vCPU-hours."]}}